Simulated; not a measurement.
{"formula": "LaAc2ThP4", "space_group": "P2/m", "property": "orbital make-up of the electronic states", "method": {"name": "r²SCAN+rVV10, with Löwdin's projections of the states", "program": "our DFT code", "known_error": "In our tests on 61 crystals, our DFT code and VASP agreed within 0.05 eV on a centre and 1 point on a share nine times in ten, but another choice of orbitals often changes a share by 10 to 60% of itself, and typically moves a centre by 0.1 eV, or by 0.3 for an early metal's d and 0.7 for a metal's p."}, "notes": ["Our DFT code projects the states on free atoms' orbitals, made orthogonal by Löwdin's method, and our own script averages over energy, so counts and shares are approximate.", "A shell's centre is the mean energy of the middle 80% of its filled states, over all its element's atoms, and its marks are the means around their 10% and 90% points. Its count includes its share of the bonds, so a formally empty shell has one too.", "Energies are from the Fermi level, and states are counted down to −12 eV, or −17 for La 5d, Ac 6d, Th 6d and P 3p. A shell may have gaps between its marks, so its centre is a mean and needn't be a level. Weight in a distant band can pull a mark far out, and the centre too.", "Densities of states are of both spins, and are converged to about 5%, except beside narrow peaks and in dips. Those at the Fermi level are averaged over about 0.1 eV, so beside a steep edge they take in its tail.", "The rest of the states lies in shells that aren't named, such as most elements' outer s, or in no orbital, as between the atoms. Most metals' empty p shells aren't projected on, so their neighbours' counts and shares take in part of that weight.", "The d shells of La, Ac and Th are wide enough to take in part of the neighbours' states, so their weight in the filled states and at the Fermi level can be too high.", "The f shell of La is empty in the free atom, so its count is mixed in from other states, and its weight in the filled states and at the Fermi level depends much on the projection.", "The f shell of Ac is empty in the free atom, so its count is mixed in from other states, and its weight in the filled states and at the Fermi level depends much on the projection.", "The f shell of Th is empty in the free atom, so its count is mixed in from other states, and its weight in the filled states and at the Fermi level depends much on the projection.", "These states are calculated without spin–orbit coupling, which would split Th 5f and Th 6d."], "structure": {"cell": {"a": 7.467, "b": 4.309, "c": 7.495, "beta": 109.36}, "sites": [["La", "1a", 0, 0, 0], ["Ac", "1f", 0, 0.5, 0.5], ["Ac", "1g", 0.5, 0, 0.5], ["Th", "1e", 0.5, 0.5, 0], ["P", "2m", 0.2614, 0, 0.7677], ["P", "2n", 0.2517, 0.5, 0.2355]], "relaxed_in": "r²SCAN+rVV10", "starting_structure": "a calculated one from the Alexandria database"}, "values": {"filled_shells": {"La 5d": {"electrons_per_atom": 1.9, "centre_eV": null, "lower_mark_eV": null, "upper_mark_eV": -1.2}, "La 4f": {"electrons_per_atom": 0.2, "centre_eV": -2.02, "lower_mark_eV": -5.2, "upper_mark_eV": -0.9}, "Ac 6d": {"electrons_per_atom": 2.0, "centre_eV": null, "lower_mark_eV": null, "upper_mark_eV": -1.1}, "Ac 5f": {"electrons_per_atom": 0.4, "centre_eV": -3.4, "lower_mark_eV": -9.6, "upper_mark_eV": -1.3}, "Th 6d": {"electrons_per_atom": 2.5, "centre_eV": null, "lower_mark_eV": null, "upper_mark_eV": -1.3}, "Th 5f": {"electrons_per_atom": 0.5, "centre_eV": -2.06, "lower_mark_eV": -5.1, "upper_mark_eV": -0.9}, "P 3p": {"electrons_per_atom": 3.8, "centre_eV": -2.47, "lower_mark_eV": -3.7, "upper_mark_eV": -1.7}}, "states_at_the_fermi_level_per_eV_per_atom": 0.24, "mean_states_per_eV_per_atom_in_ranges_from_the_fermi_level": {"−1.5 to 0 eV": 0.15, "−0.3 to 0 eV": 0.21, "0 to 0.3 eV": 0.32, "0 to 1.5 eV": 0.53}, "shares_at_the_fermi_level_percent": {"Ac 6d": 36, "Th 6d": 19, "La 5d": 15, "P 3p": 12, "Th 5f": 7, "Ac 5f": 5, "La 4f": 2, "the rest": 3}, "states_at_the_fermi_level_per_eV_per_atom_of_its_element": {"La 5d": 0.28, "La 4f": 0.04, "Ac 6d": 0.34, "Ac 5f": 0.05, "Th 6d": 0.37, "Th 5f": 0.13, "P 3p": 0.059}}, "ground_state": {"method": "r²SCAN+rVV10", "program": "our DFT code", "energy_above_hull_meV_per_atom": 6, "magnetic_order": "none"}, "notes_on_the_results": {"notes": ["Part of La 5d lies far down, among the s bands, which pull its lower mark down to −8.9 eV, and can pull its centre too, which comes out at −3.01 eV, so neither is given as a value.", "Part of Ac 6d lies far down, among the s bands, which pull its lower mark down to −9.8 eV, and can pull its centre too, which comes out at −3.31 eV, so neither is given as a value.", "Part of Th 6d lies far down, among the s bands, which pull its lower mark down to −9.2 eV, and can pull its centre too, which comes out at −3.27 eV, so neither is given as a value.", "Within 1.5 eV of the Fermi level the density of states, per eV and atom and averaged over about 0.1 eV, is highest (0.79) at +1.30 eV. Within 1.5 eV of the Fermi level it is lowest (0.006) at −1.00 eV."]}, "run_times": {"this_property": ["Our DFT code, r²SCAN+rVV10 single point with density of states (8 atoms, 200 k-points, 1,500-point k-mesh for the density of states): 77 s on 16 vCPUs (Intel Xeon)."]}}